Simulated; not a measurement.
{"formula": "AgAuZn14", "space_group": "Amm2", "property": "electric field gradients and quadrupole couplings", "method": {"name": "r²SCAN", "program": "dft", "known_error": "These runs use's own PAW data, which differ from the ground state's."}, "notes": ["The gradients are for atoms at rest. Vzz is the tensor's principal value of largest size. A coupling is the size of eQVzz/h, for the isotope's tabulated quadrupole moment Q (Stone, IAEA, INDC(NDS)-0833, 2021). A site's number counts its element's sites in the structure's order.", "Spin–orbit coupling is left out, which can move the gradients at and beside Au. In our tests it moved some heavy elements' by next to nothing, and Bi's in Bi₂Se₃ by over half."], "caution": "Some of these results are doubtful; see the notes after them.", "structure": {"cell": {"a": 8.683, "b": 5.616, "c": 9.548}, "sites": [["Ag", "2a", 0, 0, 0], ["Au", "2a", 0, 0, 0.497], ["Zn", "2b", 0.5, 0, 0.1678], ["Zn", "2b", 0.5, 0, 0.6666], ["Zn", "4c", 0.2541, 0, 0.3315], ["Zn", "4c", 0.2577, 0, 0.8329], ["Zn", "4d", 0, 0.2449, 0.7504], ["Zn", "4e", 0.5, 0.2487, 0.4192], ["Zn", "8f", 0.255, 0.2495, 0.5856]], "relaxed_in": "r²SCAN", "starting_structure": "a calculated one from the Alexandria database"}, "values": {"sites": {"Ag": {"Vzz_1e21_V_per_m2": -3.7, "asymmetry": 0.37}, "Au": {"Vzz_1e21_V_per_m2": -3.55, "asymmetry": 0.75, "Vzz_axis": "along b (towards a neighbouring Ag)", "isotope": "197Au", "quadrupole_coupling_size_MHz": 46.9, "highest_NQR_line_MHz": 25.5}, "Zn1": {"Vzz_1e21_V_per_m2": -1.53, "asymmetry": 0.58, "isotope": "67Zn", "quadrupole_coupling_size_MHz": 4.52, "highest_NQR_line_MHz": 1.28}, "Zn2": {"Vzz_1e21_V_per_m2": -2.06, "asymmetry": 0.49, "isotope": "67Zn", "quadrupole_coupling_size_MHz": 6.07, "highest_NQR_line_MHz": 1.74}, "Zn3": {"Vzz_1e21_V_per_m2": -1.67, "asymmetry": 0.53, "isotope": "67Zn", "quadrupole_coupling_size_MHz": 4.92, "highest_NQR_line_MHz": 1.41}, "Zn4": {"Vzz_1e21_V_per_m2": -1.28, "asymmetry": 0.77, "isotope": "67Zn", "quadrupole_coupling_size_MHz": 3.78, "highest_NQR_line_MHz": 1.04}, "Zn5": {"Vzz_1e21_V_per_m2": -1.72, "asymmetry": 0.07, "isotope": "67Zn", "quadrupole_coupling_size_MHz": 5.06, "highest_NQR_line_MHz": 1.52}, "Zn6": {"Vzz_1e21_V_per_m2": -1.94, "asymmetry": 0.3, "isotope": "67Zn", "quadrupole_coupling_size_MHz": 5.72, "highest_NQR_line_MHz": 1.69}, "Zn7": {"Vzz_1e21_V_per_m2": -1.54, "asymmetry": 0.39, "isotope": "67Zn", "quadrupole_coupling_size_MHz": 4.53, "highest_NQR_line_MHz": 1.32}}}, "ground_state": {"method": "r²SCAN", "program": "dft", "energy_above_hull_meV_per_atom": 34, "magnetic_order": "none"}, "notes_on_the_results": {"notes": ["At Au, a coarser mesh of k-points changes the gradient by 10%.", "By Löwdin's projections in the DFT code, Au's d orbitals hold 9.77 electrons, and dxy + dx²−y² − (dxz + dyz)/2 − dz² is −0.02, with z along the axis of Vzz. These counts move charge from anions to cations, so they compare only between sites with like neighbours, and to about 0.03 electron. A positive imbalance makes Vzz more positive, but uneven p orbitals, which aren't counted, often outweigh it.", "The gradient at Au is less sure than the known error says. Those of linear gold(I) were 11 to 38% too small, and those of square-planar gold(III) up to 1.9 mm/s off, most of all where the measured one is near zero.", "At Ag, Zn1, Zn2, Zn3, Zn4, Zn5, Zn6 and Zn7, a coarser mesh of k-points may change the gradient by up to a quarter, or by 0.04 × 10²¹ V/m² where it is small."]}, "run_times": {"this_property": ["r²SCAN single point with electric field gradients (16 atoms, 864 k-points): 3.7 min on 4 vCPUs (Intel Xeon).", "r²SCAN single point with electric field gradients on a coarser k-mesh as a check (16 atoms, 384 k-points): 81 s on 4 vCPUs (Intel Xeon).", "r²SCAN single point (16 atoms, 1,008 k-points): 95 s on 16 vCPUs (Intel Xeon).", "Together these used 46 vCPU-minutes."]}}